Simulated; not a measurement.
{"formula": "Be4Te3Se", "space_group": "P-4m2", "property": "point defect", "of": {"defect": "N on Se's site"}, "method": {"name": "r²SCAN supercell at one k-point, searched from several starting structures in PBEsol, corrected for its size, and set against HSE06's band edges", "program": "VASP 6.6.1, with our DFT code for the band edges and the permittivity, and pydefect 0.10.1 for the correction", "known_error": "Twenty-four acceptors' levels were 0.26 eV from measured ones on average, and mostly too deep; formation energies were 0.5 eV off for Schottky and Frenkel pairs, nearly all in halides, and a like calculation of neutral oxygen vacancies was 0.8 eV off."}, "notes": ["Charges from +1 to −1 were calculated, in a supercell of 64 atoms whose images lie 11.1 Å apart. There, at one mean-value k-point, away from Γ, VASP relaxed eight defect structures with PBEsol, and then, with r²SCAN, the best at each charge that the defect held. A relaxation stops, often at its first step in the second functional, once it is predicted to gain under 4 meV more in the first or 8 meV in the second, and that gain is counted. One that runs out of steps may have up to 50 meV left. The size correction (after Kumagai and Oba) uses a static permittivity of 8.1 to 8.2 by axis.", "N₂ is taken as no richer than at 1000 K and 1 bar, and all else is at 0 K.", "The remaining notes are on the crystal's structure and ground state.", "The gap in r²SCAN is typically 20 to 30% too narrow, by our tests.", "With spin–orbit coupling a gap in r²SCAN is usually too narrow, so it needn't be nearer the real one than the gap without."], "caution": "Some of these results are doubtful; see the notes after them.", "structure": {"cell": {"a": 3.92, "c": 11.049}, "sites": [["Be", "2g", 0, 0.5, 0.13], ["Be", "2g", 0, 0.5, 0.6103], ["Te", "1a", 0, 0, 0], ["Te", "2f", 0.5, 0.5, 0.2595], ["Se", "1d", 0, 0, 0.5]], "relaxed_in": "r²SCAN", "starting_structure": "a calculated one, made by putting other elements into a structure from the Materials Project or the Crystallography Open Database and relaxing it with the learned potential PET-OMat"}, "values": {"host_band_gap_eV": 2.63, "stable_charges": [0, -1], "transition_levels": [{"charges": "0/-1", "above_valence_band_eV": 0.1, "below_conduction_band_eV": 2.53, "kind": "shallow acceptor"}], "formation_energy_with_fermi_level_at_valence_band_top_eV": {"0": 2.71, "-1": 2.81}, "formation_energy_with_fermi_level_in_mid_gap_eV": 1.5, "growth_for_these_energies": {"favours_the_defect": "most", "chemical_potentials_from_elements_at_0_K_eV": {"N": -1.65, "Se": -0.95}, "in_equilibrium_with": ["the phases into which the crystal would decompose, in its place", "elemental Te", "solid BeSe from the Materials Project", "solid BeTe from the Materials Project", "solid Be₃N₂ from the Materials Project"]}}, "ground_state": {"method": "r²SCAN", "program": "our DFT code", "energy_above_hull_meV_per_atom": 28, "magnetic_order": "none"}, "notes_on_the_results": {"notes": ["Aligned by the mean electrostatic potential, HSE06's valence-band top lies 0.30 eV below r²SCAN's, and its conduction-band bottom 0.03 eV above r²SCAN's, whose gap is 2.30 eV with the supercell's settings. These values leave out spin–orbit coupling, which narrows the ground state's gap by 0.28 eV. Unless it is said below, a deep level stays put while those edges move, so its depth changes by that edge's shift.", "The level (0/−1) is shallow: no deeper state of its hole was found by a search that began in PBEsol, and a hydrogen-like model with a calculated band mass of 0.48 free-electron masses binds it by roughly 0.098 eV.", "At a charge of −1, it has 4 Be at 1.71 Å, where Se had 4 Be at 2.31 Å.", "These energies put the crystal 28 meV per atom above its competing phases of other formulas, which is within the functional's error, so it is taken as level with them, which narrows the chemical potentials' range or fixes them.", "Only the nearest neighbours are listed, so longer bonds may be left out. HSE06 often makes so wide a gap too narrow, by a few tenths of an eV or, in the widest, by over 2 eV, so levels may lie further from one edge or both than is given, and one just inside the true gap may be missed. The edges' error also passes into the formation energies of charged states, and of those with a shallow or localised carrier."]}, "run_times": {"this_property": ["Our DFT code, r²SCAN single point (8 atoms, 50 k-points): 6 s on 4 vCPUs (AMD EPYC).", "Our DFT code, HSE06 single point with band energies (8 atoms, 50 k-points, bands at 3 k-points): 40 s on 16 vCPUs (AMD EPYC).", "Our DFT code, r²SCAN single point with band energies (8 atoms, 128 k-points, bands at 4 k-points): 10 s on 4 vCPUs (AMD EPYC).", "Our DFT code, r²SCAN DFPT Γ-point phonons, permittivity and Born charges with their ground state (8 atoms, 100 k-points, further k-points of its own for the field's response): 30 s on 16 vCPUs (AMD EPYC).", "pydefect, finite-size charge corrections, 7 runs: 3 s each on 4 vCPUs (AMD EPYC), summing to 21 s.", "Its runs, timed or not, include those on the perfect crystal, and any on an element, but not those behind its hull of competing phases."]}}